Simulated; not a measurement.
{"formula": "Ta2NbRh3", "space_group": "Pmma", "property": "Bader charges", "method": {"name": "r²SCAN, with Bader's analysis of the density", "program": "our DFT code", "known_error": "In our tests on over 100 crystals, our DFT code's and VASP's mean charges of an element differed by 0.01 e in the median, and by about 0.3 e at most, in perchlorates, where our DFT code's match a calculation with all the electrons."}, "notes": ["A Bader charge is not an oxidation state: in a salt it's usually smaller, and in an alloy it also counts how the atoms share the space.", "Our own script averages the atoms' charges, and gives any maximum of the density on a bond between two like atoms of a non-metal or metalloid to those atoms.", "Electrons between the atoms, as in an electride, count as an atom's unless the density has a maximum there.", "The values leave out spin–orbit coupling."], "values": {"mean_charges_e": {"Ta": 1.09, "Nb": 1.08, "Rh": -1.08}, "mean_basin_volumes_Å3": {"Ta": 13.9, "Nb": 13.5, "Rh": 17.5}}, "structure": {"cell": {"a": 13.697, "b": 2.846, "c": 4.815}, "sites": [["Ta", "4i", 0.0864, 0, 0.1789], ["Nb", "2e", 0.25, 0, 0.5589], ["Rh", "2f", 0.25, 0.5, 0.0438], ["Rh", "4j", 0.0807, 0.5, 0.6814]], "relaxed_in": "r²SCAN", "starting_structure": "a calculated one, made by putting other elements into a structure from the Materials Project or the Crystallography Open Database and relaxing it with the learned potential PET-OMat"}, "ground_state": {"method": "r²SCAN", "program": "our DFT code", "energy_above_hull_meV_per_atom": 37, "magnetic_order": "none"}, "run_times": {"this_property": ["Our DFT code, r²SCAN single point with Bader charges (12 atoms, 486 k-points): 13 s on 16 vCPUs (AMD EPYC)."]}}